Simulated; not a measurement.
{"material": "ScCu₂Ga on CdZnTe₂(001)", "family": "metallic compounds on III–V and II–VI semiconductors", "design": {"semiconductor": "CdZnTe2", "face": "(001)", "contact": "ScCu2Ga"}, "name": "ScCu₂Ga on CdZnTe₂(001)", "semiconductor": "CdZnTe2", "semiconductor_face": "(001)", "contact": "ScCu2Ga", "contact_structure": "relaxed from COD 1524876", "contact_space_group": "Fm-3m", "spin": "none, so any magnetic order is left out", "terminating_element": null, "segregated_element": null, "method": "Periodic cells of alternating semiconductor and contact, each with two interfaces and its own orientation of the contact, which takes the strain. The learned potential PET-MAD chose each cell's endings and arrangement. Our DFT code then relaxed all but the semiconductor's middle in r²SCAN (PAW, 480 eV). A barrier joins r²SCAN's Fermi level to the bulk's HSE06 band edges through the electrostatic potential in that middle, with spin–orbit coupling in the valence edge. It and the interface energy are means of the cell's two interfaces. The interface energy is against the bulk semiconductor and the strained contact, whose strain energy is the learned potential's, at the chemical potentials given, which are in the middle of any range that is left free, and against the pure element for any added atoms. That with no reservoir has each cell at the potentials that favour it least, of those that the two crystals allow with the difference between the two mixed elements held as given. A relaxation has settled once its forces are under 0.12 eV/Å and the next step promises under 0.03 eV, or once they are under 0.35 eV/Å and two steps have gained under 0.03 eV.", "check_against_measurements": {"summary": "This method failed its comparison with measurements on such contacts. Against 47 published barriers of cleanly laid contacts on III–V crystals, nearly all pure metals and two on an antimony-covered face, it was 0.30 eV off (root mean square), and 0.19 eV too low on average. The difference between two contacts on one crystal was 0.22 eV off, which is worse than the 0.17 eV of predicting none, though the difference between two semiconductors under one metal did beat that. These compounds, the ordered alloys and interface energies are unchecked. So these values are this method's, and aren't known to be a real contact's.", "properties": {}}, "notes": ["every interface is clean and at 0 K; the search lets the outer 3 to 4 Å of each crystal mix, which for a reactive metal can take up most or all of the contact, as that may be only 11 Å thick", "the search is short and can miss the lowest arrangement, and the barriers have no image lowering or band bending", "the k-mesh is shifted to leave out the zone's centre, so states at a band's very edge aren't sampled; a negative barrier means that the Fermi level lies in the band, and its size is rough", "VASP supplied the band edges' small steps from the k-mesh to the true extrema, and the spin–orbit shift", "the two mixed elements' chemical potentials differ as the energies of formation of CdTe and ZnTe do, or as nearly as the contact allows", "CdZnTe₂ is an ordered crystal, which stands for the alloy with equal parts", "a parent compound's calculated gap is 0.2 to 0.4 eV too narrow, so this crystal's is probably narrower than the real alloy's", "the comparison with measurements above has no II–VI crystal; in a separate one, electron barriers on ZnS, ZnTe and CdTe were nearly 0.4 eV too low"], "caution": "Some of these results are doubtful; see the notes after them.", "electron_barrier_eV": 0.52, "hole_barrier_eV": 0.96, "hse06_band_gap_eV": 1.48, "interface_energy_J_per_m2": -0.01, "interface_energy_with_no_reservoir_J_per_m2": 0.9, "values_are": "means over the cells", "cells_without_a_result": 0, "barrier_standard_error_eV": 0.26, "barrier_standard_error_is": "from the difference between a cell's two interfaces", "chemical_potentials_against_the_elements_eV": {"Cd": -0.56, "Zn": -0.56, "Te": -0.56, "Sc": -0.55, "Cu": -0.27, "Ga": -0.55}, "cells": [{"contact_face": "(100)", "contact_strains_percent": [3.0, 3.0], "area_angstrom2": 39.9, "formula": "Cd8Cu16Ga10Sc12Te19Zn8", "electron_barrier_eV": 0.33, "hole_barrier_eV": 1.15, "interface_energy_J_per_m2": -0.08, "rough_electron_barriers_at_the_semiconductors_upper_and_lower_faces_from_the_field_in_its_middle_eV": [0.03, 0.63], "depth_of_the_deepest_atom_whose_bonding_differs_from_the_bulks_angstrom": 3.5, "k_mesh": [4, 4, 1], "largest_force_eV_per_angstrom": 0.051, "relaxation_settled": true, "thickest_mixed_layer_angstrom": 0.8, "contact_atoms": 38, "contact_atoms_over_3.6_angstrom_from_the_semiconductors": 30, "structure_from_the_learned_potential": {"lattice_angstrom": [[4.468, 4.468, 0.0], [-4.468, 4.468, 0.0], [0.429, 0.019, 43.068]], "species": ["Sc", "Sc", "Ga", "Ga", "Cu", "Cu", "Cu", "Cu", "Ga", "Ga", "Sc", "Sc", "Cd", "Sc", "Te", "Te", "Cd", "Te", "Te", "Zn", "Zn", "Te", "Te", "Cd", "Cd", "Te", "Te", "Zn", "Zn", "Te", "Te", "Cd", "Cd", "Te", "Te", "Zn", "Zn", "Te", "Te", "Cd", "Cd", "Te", "Te", "Zn", "Zn", "Te", "Te", "Sc", "Te", "Sc", "Sc", "Ga", "Ga", "Cu", "Cu", "Cu", "Cu", "Ga", "Ga", "Sc", "Sc", "Cu", "Cu", "Cu", "Cu", "Sc", "Sc", "Ga", "Ga", "Cu", "Cu", "Cu", "Cu"], "cartesian_positions_angstrom": [[0.062, 2.247, -18.155], [0.042, 6.722, -18.156], [-2.237, 4.508, -18.136], [2.234, 4.496, -18.137], [-2.128, 2.289, -16.659], [-0.082, 4.448, -16.638], [4.38, 4.507, -16.617], [2.278, 2.294, -16.609], [0.059, 6.717, -15.395], [0.066, 2.253, -15.208], [2.145, 4.574, -15.042], [-2.297, 4.467, -15.044], [0.072, 6.686, -12.796], [0.233, 2.258, -12.384], [2.41, 4.427, -12.197], [-2.075, 4.494, -12.191], [2.148, 6.685, -10.203], [0.269, 2.234, -9.36], [-0.366, 6.7, -9.3], [0.013, -0.04, -7.845], [0.01, 4.502, -7.844], [2.234, 4.468, -6.376], [-2.234, 4.468, -6.376], [2.234, 2.234, -4.653], [2.234, 6.702, -4.653], [0.0, 6.702, -2.929], [0.0, 2.234, -2.929], [0.0, 0.0, -1.464], [0.0, 4.468, -1.464], [2.234, 4.468, 0.0], [-2.234, 4.468, 0.0], [2.234, 2.234, 1.724], [2.234, 6.702, 1.724], [0.0, 6.702, 3.447], [0.0, 2.234, 3.447], [0.0, 0.0, 4.912], [0.0, 4.468, 4.912], [2.234, 4.468, 6.376], [-2.234, 4.468, 6.376], [2.342, 2.233, 8.109], [2.153, 6.702, 8.041], [-0.035, 2.222, 9.658], [0.077, 6.699, 9.966], [-0.175, 4.286, 11.244], [4.282, 4.636, 11.26], [-2.347, 4.827, 12.683], [2.1, 4.106, 12.699], [1.072, 6.71, 13.293], [-0.562, 2.204, 14.078], [-1.765, 4.353, 15.758], [2.733, 4.575, 15.796], [0.464, 6.762, 16.028], [0.493, 2.304, 16.392], [-1.712, 6.653, 17.359], [0.454, 4.585, 17.462], [-3.973, 4.488, 17.495], [-1.823, 2.249, 17.62], [2.687, 4.484, 18.975], [-1.776, 4.52, 18.986], [0.406, 6.756, 19.01], [0.477, 2.291, 19.063], [-1.775, 6.744, 20.523], [-1.807, 2.272, 20.442], [0.447, 4.54, 20.476], [-4.021, 4.507, 20.473], [2.681, 4.521, 21.959], [-1.785, 4.501, 21.962], [0.468, 6.749, 21.965], [0.443, 2.281, 21.971], [-4.027, 4.503, 23.447], [0.442, 4.507, 23.453], [-1.759, 2.278, 23.461], [-1.754, 6.748, 23.436]]}, "structure_relaxed_in_r2scan": {"lattice_angstrom": [[4.468, 4.468, 0.0], [-4.468, 4.468, 0.0], [0.42, 0.016, 43.039]], "species": ["Sc", "Sc", "Ga", "Ga", "Cu", "Cu", "Cu", "Cu", "Ga", "Ga", "Sc", "Sc", "Cd", "Sc", "Te", "Te", "Cd", "Te", "Te", "Zn", "Zn", "Te", "Te", "Cd", "Cd", "Te", "Te", "Zn", "Zn", "Te", "Te", "Cd", "Cd", "Te", "Te", "Zn", "Zn", "Te", "Te", "Cd", "Cd", "Te", "Te", "Zn", "Zn", "Te", "Te", "Sc", "Te", "Sc", "Sc", "Ga", "Ga", "Cu", "Cu", "Cu", "Cu", "Ga", "Ga", "Sc", "Sc", "Cu", "Cu", "Cu", "Cu", "Sc", "Sc", "Ga", "Ga", "Cu", "Cu", "Cu", "Cu"], "cartesian_positions_angstrom": [[0.08, 2.25, -18.14], [0.048, 6.72, -18.152], [-2.227, 4.508, -18.14], [2.24, 4.495, -18.142], [-2.118, 2.283, -16.671], [-0.072, 4.455, -16.628], [4.386, 4.5, -16.621], [2.302, 2.294, -16.6], [0.078, 6.718, -15.403], [0.074, 2.249, -15.222], [2.176, 4.569, -15.057], [-2.281, 4.463, -15.063], [0.029, 6.685, -12.808], [0.2, 2.24, -12.386], [2.378, 4.428, -12.193], [-2.1, 4.509, -12.192], [2.127, 6.695, -10.277], [0.235, 2.236, -9.34], [-0.373, 6.702, -9.298], [0.008, -0.037, -7.861], [0.007, 4.504, -7.86], [2.234, 4.468, -6.376], [-2.234, 4.468, -6.376], [2.234, 2.234, -4.653], [2.234, 6.702, -4.653], [0.0, 6.702, -2.929], [0.0, 2.234, -2.929], [0.0, 0.0, -1.464], [0.0, 4.468, -1.464], [2.234, 4.468, 0.0], [-2.234, 4.468, 0.0], [2.234, 2.234, 1.724], [2.234, 6.702, 1.724], [0.0, 6.702, 3.447], [0.0, 2.234, 3.447], [0.0, 0.0, 4.912], [0.0, 4.468, 4.912], [2.234, 4.468, 6.376], [-2.234, 4.468, 6.376], [2.31, 2.234, 8.106], [2.121, 6.702, 8.051], [-0.059, 2.225, 9.638], [0.028, 6.7, 9.918], [-0.18, 4.286, 11.224], [4.276, 4.641, 11.239], [-2.361, 4.813, 12.65], [2.087, 4.12, 12.66], [1.1, 6.71, 13.391], [-0.589, 2.198, 14.141], [-1.717, 4.366, 15.819], [2.775, 4.552, 15.855], [0.453, 6.765, 16.101], [0.518, 2.314, 16.434], [-1.707, 6.647, 17.404], [0.472, 4.584, 17.509], [-3.954, 4.507, 17.537], [-1.812, 2.24, 17.649], [2.697, 4.476, 19.026], [-1.764, 4.52, 19.036], [0.42, 6.759, 19.044], [0.494, 2.297, 19.08], [-1.763, 6.74, 20.555], [-1.787, 2.268, 20.45], [0.447, 4.536, 20.503], [-4.021, 4.52, 20.493], [2.681, 4.526, 21.965], [-1.789, 4.492, 21.966], [0.475, 6.747, 21.978], [0.442, 2.277, 21.971], [-4.033, 4.508, 23.438], [0.435, 4.496, 23.439], [-1.742, 2.278, 23.469], [-1.756, 6.746, 23.413]]}}, {"contact_face": "(110)", "contact_strains_percent": [3.0, -2.9], "area_angstrom2": 79.8, "formula": "Cd16Cu34Ga20Sc24Te36Zn16", "electron_barrier_eV": 0.7, "hole_barrier_eV": 0.77, "interface_energy_J_per_m2": 0.06, "rough_electron_barriers_at_the_semiconductors_upper_and_lower_faces_from_the_field_in_its_middle_eV": [1.12, 0.29], "k_mesh": [4, 2, 1], "largest_force_eV_per_angstrom": 0.077, "relaxation_settled": true, "thickest_mixed_layer_angstrom": 2.6, "contact_atoms": 78, "contact_atoms_over_3.6_angstrom_from_the_semiconductors": 52, "structure_from_the_learned_potential": {"lattice_angstrom": [[4.468, 4.468, 0.0], [-8.936, 8.936, 0.0], [4.586, -1.412, 42.75]], "species": ["Cu", "Ga", "Cu", "Ga", "Cu", "Cu", "Ga", "Sc", "Cu", "Sc", "Cu", "Sc", "Cu", "Ga", "Ga", "Sc", "Sc", "Cu", "Sc", "Te", "Cu", "Cd", "Te", "Te", "Te", "Sc", "Sc", "Cd", "Cd", "Cd", "Te", "Te", "Te", "Te", "Zn", "Zn", "Zn", "Zn", "Te", "Te", "Te", "Te", "Cd", "Cd", "Cd", "Cd", "Te", "Te", "Te", "Te", "Zn", "Zn", "Zn", "Zn", "Te", "Te", "Te", "Te", "Cd", "Cd", "Cd", "Cd", "Te", "Te", "Te", "Te", "Zn", "Zn", "Zn", "Zn", "Te", "Te", "Te", "Te", "Cd", "Cd", "Cd", "Cd", "Te", "Te", "Te", "Te", "Zn", "Zn", "Te", "Sc", "Te", "Te", "Te", "Zn", "Sc", "Sc", "Sc", "Zn", "Cu", "Ga", "Ga", "Ga", "Cu", "Cu", "Cu", "Cu", "Sc", "Sc", "Cu", "Cu", "Ga", "Sc", "Ga", "Ga", "Sc", "Sc", "Sc", "Cu", "Cu", "Cu", "Ga", "Ga", "Ga", "Cu", "Cu", "Cu", "Sc", "Sc", "Sc", "Cu", "Cu", "Cu", "Ga", "Ga", "Ga", "Cu", "Cu", "Cu", "Sc", "Sc", "Sc", "Cu", "Cu", "Cu", "Ga", "Ga", "Ga", "Cu", "Cu", "Cu"], "cartesian_positions_angstrom": [[-4.251, 8.292, -17.102], [-0.781, 2.901, -16.976], [1.823, 2.355, -17.013], [-3.755, 5.799, -16.832], [-1.142, 5.574, -16.968], [-1.792, 10.788, -16.971], [-6.735, 8.767, -16.78], [1.388, 4.935, -16.833], [1.07, 7.635, -16.868], [-4.494, 10.903, -16.688], [-0.328, 0.339, -16.836], [-1.659, 8.142, -16.278], [2.617, 6.232, -14.996], [3.015, 3.639, -14.932], [0.058, 6.619, -14.778], [-2.23, 4.602, -14.755], [-5.044, 7.408, -14.69], [-3.412, 12.186, -14.601], [0.951, 1.568, -14.663], [-2.815, 9.558, -13.932], [-5.244, 10.552, -13.833], [1.246, 4.751, -13.183], [-0.932, 2.886, -12.878], [-3.566, 5.931, -12.584], [-6.753, 8.895, -12.509], [-1.02, 7.623, -12.397], [-4.195, 8.541, -11.28], [2.218, 3.05, -11.037], [2.279, 5.89, -10.708], [-1.764, 9.903, -10.518], [-0.165, 6.753, -9.557], [-4.389, 11.09, -9.514], [0.101, 2.168, -9.232], [-4.254, 6.79, -9.054], [0.026, 8.782, -7.812], [-4.508, 9.069, -7.763], [0.033, -0.04, -7.798], [-0.041, 4.491, -7.908], [-2.234, 8.936, -6.376], [-6.702, 8.936, -6.376], [2.234, 4.468, -6.376], [-2.234, 4.468, -6.376], [-2.234, 6.702, -4.653], [-6.702, 6.702, -4.653], [2.234, 2.234, -4.653], [2.234, 6.702, -4.653], [0.0, 6.702, -2.929], [-4.468, 6.702, -2.929], [-4.468, 11.169, -2.929], [0.0, 2.234, -2.929], [0.0, 8.936, -1.464], [-4.468, 8.936, -1.464], [0.0, 0.0, -1.464], [0.0, 4.468, -1.464], [-2.234, 8.936, 0.0], [-6.702, 8.936, 0.0], [2.234, 4.468, 0.0], [-2.234, 4.468, 0.0], [-2.234, 6.702, 1.724], [-6.702, 6.702, 1.724], [2.234, 2.234, 1.724], [2.234, 6.702, 1.724], [0.0, 6.702, 3.447], [-4.468, 6.702, 3.447], [-4.468, 11.169, 3.447], [0.0, 2.234, 3.447], [0.0, 8.936, 4.912], [-4.468, 8.936, 4.912], [0.0, 0.0, 4.912], [0.0, 4.468, 4.912], [-2.234, 8.936, 6.376], [-6.702, 8.936, 6.376], [2.234, 4.468, 6.376], [-2.234, 4.468, 6.376], [-2.311, 6.701, 8.131], [-6.624, 6.694, 8.116], [2.407, 2.231, 8.096], [2.096, 6.691, 8.103], [-0.078, 6.843, 9.846], [-4.364, 11.494, 9.856], [0.021, 2.038, 9.765], [-4.484, 6.602, 9.953], [-4.624, 9.058, 10.468], [0.042, 4.458, 10.68], [-2.107, 3.756, 12.644], [-0.03, 1.728, 12.649], [1.738, 4.458, 12.828], [-5.993, 9.68, 12.844], [-2.211, 7.671, 13.126], [-7.442, 7.976, 14.251], [-0.501, 5.55, 14.341], [-3.845, 9.357, 14.88], [2.52, 2.823, 15.068], [-3.274, 6.44, 15.186], [-1.082, 8.414, 15.295], [-3.013, 3.791, 15.142], [-5.813, 6.424, 15.324], [0.049, 0.761, 15.289], [0.264, 6.757, 16.717], [-1.555, 5.007, 16.76], [-4.574, 7.832, 17.075], [1.24, 1.791, 17.274], [-7.359, 8.023, 17.088], [-1.438, 2.268, 17.078], [-2.542, 9.771, 17.245], [3.401, 4.088, 17.289], [0.888, 4.341, 17.207], [-4.274, 5.065, 17.339], [-5.113, 10.354, 17.279], [-2.12, 7.361, 17.448], [-3.685, 8.844, 19.447], [2.353, 2.884, 19.413], [-0.563, 5.827, 19.231], [-3.23, 6.209, 19.522], [-6.322, 9.163, 19.282], [-0.302, 3.158, 19.369], [-2.859, 3.606, 19.366], [-5.835, 6.599, 19.358], [0.115, 0.649, 19.4], [2.099, 5.543, 19.343], [-1.026, 8.491, 19.511], [-3.939, 11.505, 19.354], [-7.304, 8.094, 21.546], [-1.405, 2.187, 21.644], [-4.321, 5.071, 21.648], [-2.471, 9.952, 21.53], [3.474, 4.013, 21.538], [0.428, 6.924, 21.414], [-2.123, 7.35, 21.608], [-5.121, 10.329, 21.547], [0.883, 4.371, 21.47], [-1.707, 4.804, 21.361], [-4.729, 7.657, 21.552], [1.214, 1.768, 21.533], [2.248, 2.965, 23.682], [-0.581, 5.719, 23.565], [-3.646, 8.819, 23.645], [-6.279, 9.23, 23.789], [-0.443, 3.037, 24.122], [-3.24, 6.196, 23.888], [-5.839, 6.604, 23.738], [0.137, 0.629, 23.671], [-2.89, 3.646, 23.76], [-1.006, 8.424, 23.826], [-4.019, 11.462, 23.67], [2.137, 5.654, 24.033]]}, "structure_relaxed_in_r2scan": {"lattice_angstrom": [[4.468, 4.468, 0.0], [-8.936, 8.936, 0.0], [4.608, -1.41, 42.718]], "species": ["Cu", "Ga", "Cu", "Ga", "Cu", "Cu", "Ga", "Sc", "Cu", "Sc", "Cu", "Sc", "Cu", "Ga", "Ga", "Sc", "Sc", "Cu", "Sc", "Te", "Cu", "Cd", "Te", "Te", "Te", "Sc", "Sc", "Cd", "Cd", "Cd", "Te", "Te", "Te", "Te", "Zn", "Zn", "Zn", "Zn", "Te", "Te", "Te", "Te", "Cd", "Cd", "Cd", "Cd", "Te", "Te", "Te", "Te", "Zn", "Zn", "Zn", "Zn", "Te", "Te", "Te", "Te", "Cd", "Cd", "Cd", "Cd", "Te", "Te", "Te", "Te", "Zn", "Zn", "Zn", "Zn", "Te", "Te", "Te", "Te", "Cd", "Cd", "Cd", "Cd", "Te", "Te", "Te", "Te", "Zn", "Zn", "Te", "Sc", "Te", "Te", "Te", "Zn", "Sc", "Sc", "Sc", "Zn", "Cu", "Ga", "Ga", "Ga", "Cu", "Cu", "Cu", "Cu", "Sc", "Sc", "Cu", "Cu", "Ga", "Sc", "Ga", "Ga", "Sc", "Sc", "Sc", "Cu", "Cu", "Cu", "Ga", "Ga", "Ga", "Cu", "Cu", "Cu", "Sc", "Sc", "Sc", "Cu", "Cu", "Cu", "Ga", "Ga", "Ga", "Cu", "Cu", "Cu", "Sc", "Sc", "Sc", "Cu", "Cu", "Cu", "Ga", "Ga", "Ga", "Cu", "Cu", "Cu"], "cartesian_positions_angstrom": [[-4.26, 8.288, -17.097], [-0.797, 2.895, -16.997], [1.814, 2.349, -16.982], [-3.78, 5.787, -16.85], [-1.148, 5.592, -16.945], [-1.808, 10.802, -16.951], [-6.748, 8.763, -16.814], [1.382, 4.929, -16.818], [1.038, 7.614, -16.873], [-4.506, 10.868, -16.668], [-0.319, 0.33, -16.756], [-1.688, 8.173, -16.299], [2.634, 6.234, -15.005], [2.984, 3.614, -14.914], [0.032, 6.654, -14.794], [-2.25, 4.58, -14.769], [-5.023, 7.408, -14.713], [-3.417, 12.202, -14.677], [0.962, 1.601, -14.619], [-2.849, 9.553, -13.898], [-5.232, 10.605, -13.701], [1.171, 4.813, -13.208], [-0.949, 2.857, -12.861], [-3.573, 5.93, -12.608], [-6.761, 8.847, -12.535], [-1.004, 7.686, -12.448], [-4.171, 8.52, -11.322], [2.276, 3.032, -11.215], [2.262, 5.862, -10.674], [-1.763, 9.86, -10.456], [-0.16, 6.741, -9.528], [-4.402, 11.087, -9.513], [0.146, 2.164, -9.271], [-4.231, 6.801, -9.058], [0.027, 8.78, -7.823], [-4.518, 9.06, -7.776], [0.026, -0.009, -7.805], [-0.038, 4.456, -7.919], [-2.234, 8.936, -6.376], [-6.702, 8.936, -6.376], [2.234, 4.468, -6.376], [-2.234, 4.468, -6.376], [-2.234, 6.702, -4.653], [-6.702, 6.702, -4.653], [2.234, 2.234, -4.653], [2.234, 6.702, -4.653], [0.0, 6.702, -2.929], [-4.468, 6.702, -2.929], [-4.468, 11.169, -2.929], [0.0, 2.234, -2.929], [0.0, 8.936, -1.464], [-4.468, 8.936, -1.464], [0.0, 0.0, -1.464], [0.0, 4.468, -1.464], [-2.234, 8.936, 0.0], [-6.702, 8.936, 0.0], [2.234, 4.468, 0.0], [-2.234, 4.468, 0.0], [-2.234, 6.702, 1.724], [-6.702, 6.702, 1.724], [2.234, 2.234, 1.724], [2.234, 6.702, 1.724], [0.0, 6.702, 3.447], [-4.468, 6.702, 3.447], [-4.468, 11.169, 3.447], [0.0, 2.234, 3.447], [0.0, 8.936, 4.912], [-4.468, 8.936, 4.912], [0.0, 0.0, 4.912], [0.0, 4.468, 4.912], [-2.234, 8.936, 6.376], [-6.702, 8.936, 6.376], [2.234, 4.468, 6.376], [-2.234, 4.468, 6.376], [-2.318, 6.701, 8.142], [-6.617, 6.695, 8.111], [2.388, 2.231, 8.108], [2.101, 6.696, 8.106], [-0.072, 6.861, 9.84], [-4.359, 11.485, 9.842], [0.01, 2.044, 9.784], [-4.49, 6.608, 9.962], [-4.644, 9.066, 10.485], [0.1, 4.471, 10.628], [-2.087, 3.756, 12.742], [-0.064, 1.675, 12.738], [1.707, 4.487, 12.83], [-6.018, 9.678, 12.882], [-2.214, 7.672, 13.164], [-7.46, 7.854, 14.144], [-0.499, 5.583, 14.389], [-3.831, 9.402, 14.858], [2.542, 2.88, 15.076], [-3.279, 6.464, 15.223], [-1.094, 8.406, 15.347], [-3.056, 3.838, 15.19], [-5.819, 6.4, 15.339], [0.088, 0.679, 15.292], [0.283, 6.774, 16.785], [-1.553, 5.008, 16.803], [-4.588, 7.845, 17.056], [1.265, 1.75, 17.247], [-7.356, 7.994, 17.072], [-1.392, 2.25, 16.983], [-2.548, 9.773, 17.259], [3.422, 4.086, 17.313], [0.888, 4.318, 17.228], [-4.293, 5.088, 17.365], [-5.101, 10.356, 17.273], [-2.132, 7.366, 17.492], [-3.689, 8.83, 19.442], [2.337, 2.877, 19.386], [-0.563, 5.834, 19.241], [-3.216, 6.203, 19.531], [-6.326, 9.145, 19.233], [-0.342, 3.143, 19.335], [-2.868, 3.598, 19.356], [-5.832, 6.59, 19.402], [0.122, 0.648, 19.397], [2.126, 5.559, 19.282], [-1.038, 8.495, 19.52], [-3.934, 11.505, 19.334], [-7.312, 8.112, 21.519], [-1.412, 2.166, 21.625], [-4.324, 5.076, 21.638], [-2.485, 9.955, 21.547], [3.455, 3.988, 21.521], [0.413, 6.926, 21.403], [-2.134, 7.354, 21.612], [-5.119, 10.325, 21.53], [0.883, 4.373, 21.454], [-1.702, 4.797, 21.337], [-4.727, 7.661, 21.57], [1.218, 1.793, 21.525], [2.262, 2.964, 23.687], [-0.616, 5.735, 23.534], [-3.635, 8.803, 23.668], [-6.272, 9.224, 23.771], [-0.425, 3.041, 24.08], [-3.271, 6.193, 23.886], [-5.84, 6.611, 23.73], [0.139, 0.617, 23.639], [-2.883, 3.644, 23.744], [-0.995, 8.442, 23.808], [-4.004, 11.452, 23.634], [2.13, 5.647, 24.025]]}}], "notes_on_the_results": {"notes": ["in cells 1 and 2 the two interfaces together are rich in the semiconductor's anions, as the search could choose among a face's endings and add atoms; a real contact with fewer to draw on could have another barrier", "at electron barriers under 0.16 eV the Fermi level is inside r²SCAN's own conduction band, whose electrons may hold the barrier up", "in 1 of its 2 cells the two crystals have mixed, so the interface isn't abrupt: the barrier there is that of the mixed layer found, and not of the contact's own crystal and face, and the interface energy includes the heat of that reaction, as far as this thin cell and short search let it go", "the search could add or remove atoms at the chemical potentials given, as if from a reservoir, and the interface energy includes what that gained; had the two crystals been their only source, with pure elements left over or the alloy's proportions shifted, the same cells would give 0.90 J/m², or less if those elements reacted in turn", "along (001) this ordered alloy is a stack of pure planes, and the search tried only three of each face's four endings, so which parent compound's layer meets the contact, and a surplus of up to a plane, may come from that limit or from only a slight preference"]}, "run_times": ["structure search with the learned potential PET-MAD, 2 runs (73 to 146 atoms): 441 to 683 s each on 16 vCPUs (AMD EPYC).", "r²SCAN relaxation in our DFT code, 2 runs (73 to 146 atoms): 51 to 212 s each on 16 vCPUs (AMD EPYC).", "r²SCAN single point in our DFT code (73 atoms): 338 s on 16 vCPUs (AMD EPYC).", "r²SCAN single point in our DFT code (146 atoms): 358 s on 16 vCPUs (AMD EPYC)."]}